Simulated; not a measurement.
{"formula": "LaMgNiSi2", "space_group": "I-4m2", "property": "electric field gradients and quadrupole couplings", "method": {"name": "r²SCAN", "program": "our DFT code", "known_error": "In our tests on 74 crystals, 83 quadrupole couplings of various elements lay typically 10% from the measured ones, and within 25% four times in five, though small ones can be far off."}, "notes": ["The gradients are for atoms at rest. Vzz is the tensor's principal value of largest size. A coupling is the size of eQVzz/h, for the isotope's tabulated quadrupole moment Q (Stone, IAEA, INDC(NDS)-0833, 2021).", "The gradient at Ni is less sure than the known error says. In our repeats of gradients over 0.3 × 10²¹ V/m² that passed our other checks, our DFT code's and VASP's sizes differed by over a quarter at 17 of 48 sites of Ni and 12 of 44 of Ir, against 4% of all others."], "caution": "Some of these results are doubtful; see the notes after them.", "values": {"sites": {"La": {"Vzz_1e21_V_per_m2": 4.27, "asymmetry": 0.0, "Vzz_axis": "along c", "isotope": "139La", "quadrupole_coupling_size_MHz": 21.3, "highest_NQR_line_MHz": 4.55}, "Mg": {"Vzz_1e21_V_per_m2": -0.46, "asymmetry": 0.0, "isotope": "25Mg", "quadrupole_coupling_size_MHz": 2.21, "highest_NQR_line_MHz": 0.662}, "Ni": {"Vzz_1e21_V_per_m2": 0.28, "asymmetry": 0.0, "isotope": "61Ni", "quadrupole_coupling_size_MHz": 1.1, "highest_NQR_line_MHz": 0.548}, "Si": {"Vzz_1e21_V_per_m2": -2.32, "asymmetry": 1.0}}}, "structure": {"cell": {"a": 4.174, "c": 10.563}, "sites": [["La", "2a", 0, 0, 0], ["Mg", "2c", 0, 0.5, 0.25], ["Ni", "2d", 0, 0.5, 0.75], ["Si", "4e", 0, 0, 0.3856]], "relaxed_in": "r²SCAN", "starting_structure": "a calculated one from the Open Quantum Materials Database"}, "ground_state": {"method": "r²SCAN", "program": "our DFT code", "energy_above_hull_meV_per_atom": 78, "magnetic_order": "none"}, "notes_on_the_results": {"notes": ["At Mg, Ni and Si, a coarser mesh of k-points may change the gradient by up to a quarter, or by 0.04 × 10²¹ V/m² where it is small.", "Where the asymmetry is near 1, Vzz's sign and axis say little."]}, "run_times": {"this_property": ["Our DFT code, r²SCAN single point with electric field gradients, 2 runs (5 atoms): 28 s (2,025 k-points) and 33 s (4,608 k-points) on 4 vCPUs (AMD EPYC)."]}}